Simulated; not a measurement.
{"material": "Al(001) on In₂O₃(110) (bixbyite structure)", "family": "metal films on ceramics with which they would react", "design": {"metal": "Al(001)", "substrate": "In2O3(110)"}, "interface": "Al(001) on In₂O₃(110) (bixbyite structure)", "metal_structure": "fcc", "model": "A clean film on a clean face, at 0 K. It is strained to a common cell with at least six of its atoms to a layer, and never to a smaller one or a multiple of that, even where the two lattices match, so it usually meets the face at many different sites. The work of adhesion is the work to part them, or twice the metal's surface energy if that is less. The contact angle follows from it by the Young–Dupré equation.", "method": "r²SCAN+rVV10 with PAW at 450 eV, in the DFT code. The learned potential PET-MAD searched for the face's reconstruction and the film's placing, and DFT relaxed the lowest that it found, with the ceramic's lower half held and the film's outer layers rigid. There is no dipole correction. Each material's crystal and surface energy, and an insulator's band edges, were calculated once beforehand, and aren't among this design's timed runs.", "check_against_measurements": {"summary": "This method failed its check. On 45 pairs that would react, changes in the work of adhesion were 1.3 J/m² from those of liquid drops, mostly read at second hand, where 0.45 was allowed and predicting none gives 0.94. Under half of the large changes had the right sign. The drops' works were divided by 0.78, for temperature. A real drop lies on the products of its reaction, while this film lies on the unreacted crystal. The angle was not scored, and the height and any barrier are unchecked.", "properties": {}}, "warnings": ["A barrier below about 1 eV may be no barrier at all, since r²SCAN's Fermi level stops near its own conduction edge, which lies up to 0.8 eV below HSE06's."], "caution": "Some of these results are doubtful; see the notes after them.", "work_of_adhesion_J_per_m2": 1.73, "work_to_part_J_per_m2": 1.73, "work_to_part_before_sides_relax_J_per_m2": 2.64, "work_to_part_by_PET_MAD_J_per_m2": 1.55, "given_back_as_sides_relax_J_per_m2": {"film": 0.35, "ceramic": 0.56}, "contact_angle_degrees": 63, "metal_surface_energy_J_per_m2": 1.2, "ceramic_surface_energy_mean_of_both_faces_J_per_m2": 1.53, "first_layer_above_highest_ceramic_atom_angstrom": 1.85, "first_layer_to_nearest_ceramic_atom": {"Al–O": {"least_angstrom": 1.77, "mean_angstrom": 2.48, "film_atoms": 9, "film_atoms_near_the_least": 5, "near_means_within_angstrom": 0.35}, "Al–In": {"least_angstrom": 2.56, "mean_angstrom": 2.97, "film_atoms": 9, "film_atoms_near_the_least": 6, "near_means_within_angstrom": 0.35}}, "in_the_top_angstrom_of_a_cell_of_the_bare_face": "6 O and 4 In", "area_angstrom2": 72.5, "film_principal_strains": [0.0365, -0.0228], "angle_as_laid_between_film_shortest_in_plane_bond_and_face_shortest_repeat_degrees": 0.0, "k_mesh": [3, 3, 1], "electron_barrier_with_HSE06_edges_eV": -0.53, "ceramic_HSE06_gap_on_its_mesh_eV": 2.65, "barrier_range_over_the_middle_atoms_eV": 0.54, "barrier_definition": "The bulk's HSE06 conduction edge, lined up on the electrostatic potential at the slab's middle atoms, less the slab's r²SCAN+rVV10 Fermi level. The range is the span of those atoms' line-ups. That span is between single sites of a thin, relaxed slab, and isn't the mean's error. In 173 test designs the innermost atoms alone moved the mean by at most about 0.25 eV.", "bulk_HSE06_and_r2SCAN_edges_seconds_on_16_CPUs": 905, "structure_relaxed_by_PET_MAD": {"cell_angstrom": [[-2.924, 8.27, 0.0], [-8.772, 0.0, 0.0], [0.0, 0.0, 32.263]], "elements": ["O", "O", "In", "O", "In", "In", "O", "In", "O", "O", "In", "O", "O", "O", "In", "In", "O", "O", "O", "In", "O", "O", "In", "O", "In", "In", "O", "In", "O", "O", "In", "O", "O", "O", "In", "In", "O", "O", "O", "In", "O", "O", "In", "O", "In", "In", "O", "In", "O", "O", "In", "O", "O", "O", "In", "In", "O", "O", "O", "In", "O", "O", "In", "O", "In", "In", "O", "In", "O", "O", "In", "O", "O", "O", "In", "In", "O", "O", "O", "In", "Al", "Al", "Al", "Al", "Al", "Al", "Al", "Al", "Al", "Al", "Al", "Al", "Al", "Al", "Al", "Al", "Al", "Al", "Al", "Al", "Al", "Al", "Al", "Al", "Al", "Al", "Al", "Al", "Al", "Al", "Al", "Al", "Al", "Al", "Al", "Al"], "positions_angstrom": [[-2.297, 0.1, 5.5], [-5.029, 2.054, 5.558], [-7.102, 1.827, 5.794], [-2.67, 5.756, 5.714], [-7.319, 8.248, 5.914], [-10.227, 4.133, 5.922], [-9.108, 2.392, 5.707], [-4.64, 6.4, 6.093], [-6.766, 6.178, 6.046], [-9.488, 8.102, 6.023], [-1.639, 1.166, 7.237], [-9.19, 5.175, 7.426], [-6.83, 2.932, 7.524], [-2.48, 3.176, 7.482], [-4.596, 2.817, 7.577], [-10.438, 6.943, 7.495], [-4.889, 4.915, 7.729], [-3.763, 0.78, 7.808], [-3.724, 7.526, 7.733], [-7.096, 5.075, 7.827], [-9.633, 8.266, 9.02], [-0.692, 1.842, 9.082], [-10.03, 3.982, 9.168], [-6.516, 6.555, 9.336], [-7.315, 2.078, 9.428], [-4.37, 6.202, 9.388], [-2.23, 5.849, 9.417], [-4.593, 0.147, 9.639], [-5.168, 2.296, 9.661], [-7.938, 4.162, 9.713], [-10.425, 7.364, 10.9], [-4.986, 4.893, 11.02], [-2.061, 3.374, 11.035], [-3.862, 7.481, 11.066], [-1.264, 1.314, 11.177], [-7.112, 5.449, 11.177], [-3.351, 0.905, 11.279], [-7.818, 1.244, 11.336], [-8.344, 7.261, 11.34], [-4.188, 2.961, 11.419], [-8.09, 4.268, 12.684], [-10.735, 6.237, 12.72], [-4.191, 6.066, 12.704], [-5.409, 1.901, 12.944], [-1.46, 4.136, 12.974], [-4.378, -0.004, 12.953], [-6.274, 6.36, 13.075], [-7.496, 2.222, 13.188], [-0.938, 2.038, 13.26], [-3.603, 4.03, 13.334], [-7.508, 5.321, 14.543], [-3.348, 1.006, 14.638], [-3.882, 7.015, 14.62], [-8.336, 7.37, 14.698], [-10.422, 6.968, 14.714], [-4.566, 2.816, 14.768], [-7.835, 0.817, 14.93], [-9.626, 4.87, 14.988], [-6.662, 3.41, 14.907], [-1.267, 0.889, 14.998], [-3.76, 4.092, 16.346], [-6.576, 6.033, 16.413], [-7.101, 8.136, 16.333], [-9.528, 2.378, 16.621], [-4.387, 6.177, 16.54], [-7.35, 2.157, 16.524], [-5.2, 1.66, 16.647], [-1.662, 4.29, 16.87], [-10.988, 6.501, 16.779], [-2.068, -0.038, 16.897], [-4.689, 3.176, 18.146], [-7.865, 0.989, 18.433], [-7.822, 7.617, 18.483], [-6.75, 3.508, 17.951], [-7.105, 5.448, 18.451], [-1.344, 1.222, 18.385], [-9.31, 5.109, 18.55], [-4.619, 5.47, 18.596], [-2.574, 3.016, 18.705], [-10.015, 7.305, 18.42], [-4.749, 8.436, 20.823], [-5.542, 11.398, 20.537], [-8.105, 10.507, 20.816], [-10.541, 9.657, 20.196], [-6.842, 14.108, 20.196], [-9.336, 13.224, 21.059], [-11.613, 11.798, 21.086], [-7.441, 7.825, 20.276], [-12.966, 13.767, 20.259], [-2.767, 7.455, 22.49], [-3.8, 10.131, 22.802], [-6.443, 9.429, 22.714], [-9.099, 8.608, 22.516], [-4.745, 13.005, 22.841], [-7.311, 12.294, 22.662], [-9.862, 11.215, 22.907], [-8.372, 14.963, 22.803], [-11.174, 14.33, 22.529], [-4.584, 8.45, 24.768], [-5.558, 11.207, 24.768], [-8.158, 10.288, 24.768], [-10.756, 9.369, 24.768], [-6.533, 13.964, 24.768], [-9.132, 13.045, 24.768], [-11.731, 12.126, 24.768], [-7.183, 7.531, 24.768], [-12.706, 14.882, 24.768], [-2.797, 7.531, 26.763], [-3.772, 10.288, 26.763], [-6.371, 9.369, 26.763], [-8.97, 8.45, 26.763], [-4.746, 13.045, 26.763], [-7.345, 12.126, 26.763], [-9.944, 11.207, 26.763], [-8.32, 14.882, 26.763], [-10.919, 13.964, 26.763]]}, "structure_relaxed_by_DFT": {"cell_angstrom": [[-2.924, 8.27, 0.0], [-8.772, 0.0, 0.0], [0.0, 0.0, 32.263]], "elements": ["O", "O", "In", "O", "In", "In", "O", "In", "O", "O", "In", "O", "O", "O", "In", "In", "O", "O", "O", "In", "O", "O", "In", "O", "In", "In", "O", "In", "O", "O", "In", "O", "O", "O", "In", "In", "O", "O", "O", "In", "O", "O", "In", "O", "In", "In", "O", "In", "O", "O", "In", "O", "O", "O", "In", "In", "O", "O", "O", "In", "O", "O", "In", "O", "In", "In", "O", "In", "O", "O", "In", "O", "O", "O", "In", "In", "O", "O", "O", "In", "Al", "Al", "Al", "Al", "Al", "Al", "Al", "Al", "Al", "Al", "Al", "Al", "Al", "Al", "Al", "Al", "Al", "Al", "Al", "Al", "Al", "Al", "Al", "Al", "Al", "Al", "Al", "Al", "Al", "Al", "Al", "Al", "Al", "Al", "Al", "Al"], "positions_angstrom": [[-2.297, 0.1, 5.5], [-5.029, 2.054, 5.558], [-7.102, 1.827, 5.794], [-2.67, 5.756, 5.714], [-7.319, 8.248, 5.914], [-10.227, 4.133, 5.922], [-9.108, 2.392, 5.707], [-4.64, 6.4, 6.093], [-6.766, 6.178, 6.046], [-9.488, 8.102, 6.023], [-1.639, 1.166, 7.237], [-9.19, 5.175, 7.426], [-6.83, 2.932, 7.524], [-2.48, 3.176, 7.482], [-4.596, 2.817, 7.577], [-10.438, 6.943, 7.495], [-4.889, 4.915, 7.729], [-3.763, 0.78, 7.808], [-3.724, 7.526, 7.733], [-7.096, 5.075, 7.827], [-9.633, 8.266, 9.02], [-0.692, 1.842, 9.082], [-10.03, 3.982, 9.168], [-6.516, 6.555, 9.336], [-7.315, 2.078, 9.428], [-4.37, 6.202, 9.388], [-2.23, 5.849, 9.417], [-4.593, 0.147, 9.639], [-5.168, 2.296, 9.661], [-7.938, 4.162, 9.713], [-10.425, 7.364, 10.9], [-4.986, 4.893, 11.02], [-2.061, 3.374, 11.035], [-3.862, 7.481, 11.066], [-1.264, 1.314, 11.177], [-7.112, 5.449, 11.177], [-3.351, 0.905, 11.279], [-7.818, 1.244, 11.336], [-8.344, 7.261, 11.34], [-4.188, 2.961, 11.419], [-8.095, 4.273, 12.662], [-10.734, 6.236, 12.698], [-4.19, 6.064, 12.709], [-5.41, 1.907, 12.921], [-1.458, 4.136, 12.984], [-4.377, 0.002, 12.959], [-6.273, 6.361, 13.051], [-7.494, 2.231, 13.191], [-0.936, 2.037, 13.239], [-3.604, 4.029, 13.318], [-7.503, 5.33, 14.539], [-3.34, 1.021, 14.608], [-3.876, 7.026, 14.592], [-8.336, 7.376, 14.676], [-10.418, 6.98, 14.696], [-4.57, 2.827, 14.768], [-7.827, 0.828, 14.912], [-9.621, 4.883, 14.969], [-6.668, 3.418, 14.869], [-1.26, 0.901, 14.988], [-3.748, 4.108, 16.314], [-6.545, 6.067, 16.363], [-7.086, 8.158, 16.316], [-9.525, 2.401, 16.575], [-4.365, 6.192, 16.535], [-7.35, 2.171, 16.523], [-5.197, 1.677, 16.597], [-1.661, 4.311, 16.867], [-10.97, 6.534, 16.744], [-2.046, -0.017, 16.857], [-4.681, 3.18, 18.132], [-7.868, 1.051, 18.464], [-7.819, 7.671, 18.419], [-6.706, 3.588, 17.83], [-7.08, 5.494, 18.402], [-1.338, 1.254, 18.346], [-9.284, 5.156, 18.5], [-4.524, 5.489, 18.586], [-2.558, 3.058, 18.677], [-10.007, 7.368, 18.371], [-4.721, 8.438, 20.759], [-5.518, 11.361, 20.49], [-8.188, 10.435, 20.713], [-10.716, 9.401, 20.311], [-6.786, 14.12, 20.188], [-9.292, 13.12, 20.936], [-11.595, 11.782, 20.917], [-7.405, 7.743, 20.216], [-12.883, 13.836, 20.196], [-2.768, 7.461, 22.418], [-3.816, 10.153, 22.66], [-6.446, 9.401, 22.56], [-9.035, 8.465, 22.454], [-4.791, 13.02, 22.642], [-7.324, 12.177, 22.564], [-9.895, 11.138, 22.739], [-8.371, 14.9, 22.617], [-11.107, 14.137, 22.489], [-4.602, 8.421, 24.564], [-5.577, 11.178, 24.564], [-8.176, 10.259, 24.564], [-10.775, 9.34, 24.564], [-6.552, 13.934, 24.564], [-9.151, 13.015, 24.564], [-11.75, 12.096, 24.564], [-7.202, 7.502, 24.564], [-12.724, 14.853, 24.564], [-2.816, 7.502, 26.558], [-3.79, 10.258, 26.558], [-6.389, 9.34, 26.558], [-8.988, 8.421, 26.558], [-4.765, 13.015, 26.558], [-7.364, 12.096, 26.558], [-9.963, 11.177, 26.558], [-8.338, 14.853, 26.558], [-10.938, 13.934, 26.558]]}, "notes_on_the_results": {"known_limit": "The size of a negative barrier is unsure. Such a value says only that this method finds no barrier, with r²SCAN+rVV10's Fermi level above even HSE06's bulk conduction edge. Electrons can then enter the ceramic and bend its bands over 1 to 3 nm, so the value depends on the depth at which it's read, which here is the middle of a thin slab. On TiO₂ and titanates, and less so on NaTaO₃ and WO₃, a negative value may come more from the line-up than from bending, as it depends on which atoms place the edge. Which atoms place the edge correctly wasn't established.", "warnings": ["By PET-MAD's energies of known phases, these two would react, by 1.02 eV an atom. This is their contact before any new phase has grown."]}, "run_times": ["search of a film's placings with PET-MAD (116 atoms): 142 s on 16 vCPUs (AMD EPYC).", "r²SCAN+rVV10 relaxation of a slab, 5 runs (36 to 116 atoms): 42 to 631 s each on 16 vCPUs (AMD EPYC, Intel Xeon).", "r²SCAN+rVV10 levels of a slab (116 atoms): 80 s on 16 vCPUs (Intel Xeon)."]}